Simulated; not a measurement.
{"material": "amorphous Si₈₃Ca₁₇ oxynitride with 61% N", "family": "silicate glasses and oxynitrides", "design": {"base": "Si", "second": "Ca", "second_percent": 17, "third": null, "third_percent": 0, "fourth": null, "fourth_percent": 0, "nitrogen": 61}, "nominal_atomic_percent": {"Ca": 7.08, "N": 35.61, "O": 22.77, "Si": 34.55}, "method": "One cell of this glass, which learned potentials quenched from the melt and DFT then relaxed. One cell's values scatter about the glass's. Springs kept the hot anions from pairing. So fast a quench leaves more disorder than a real glass has, and the composition may really crystallise or unmix. VASP then calculated the cells in r²SCAN+rVV10 at one k-point, without spin. A cell counts as relaxed if no force is over 0.15 eV/Å. A learned potential proposes how the ions follow a strain or a field, and directions in which it slides are pinned. That can leave one cell's modulus a fifth too high. The moduli are Voigt's averages, an upper bound. Neighbours are counted within 1.32 times the cation's usual distance to its three nearest anions, and their means are over the cations. The mean bond length averages each kind of bond's median. The formation energy is from the elements' crystals and molecules, whose runs had their own cutoff and k-meshes, with no correction. The electrons' responses are plain r²SCAN's. The spectrum is of independent electrons on a finer mesh, with the empty bands raised by HSE06's shift. Tauc's line is fitted where α is 30,000 to 200,000 per cm, and no gap is given where it ends well below the cells' lowest transitions. The index is at 633 nm, from ε∞ in a finite field, with that spectrum's dispersion.", "check_against_measurements": {"summary": "Against measurements on dense films and bulk glasses of oxides and oxynitrides, this method's mean error, and its root-mean-square error in a change, were: density 1% low and 5% (45 cases); Young's modulus 18% low and 21% (29 cases); index 1% high and 3% (34 cases); dielectric constant κ 3% low and 37% (76 cases); Tauc gap 13% low and 23% (31 cases, and 1 with no value). Over amorphous materials of all sorts, they were 1% high and 2% for 50 bond lengths, and 1% high and 13% for 53 coordination numbers. No formation energy or thermal conductivity was compared.", "properties": {"density": {"bar": "met", "least_change_taken_as_resolved": "12%"}, "Young's modulus": {"bar": "missed, with an error in a change of 21% (23% among films), against a bar of 11% and 64% for predicting no change", "least_change_taken_as_resolved": "26%"}, "refractive index": {"bar": "missed, with an error in a change of 4.1% among films, against a bar of 3.5% and 19% for predicting no change", "least_change_taken_as_resolved": "7%"}, "dielectric constant κ": {"bar": "missed, with an error in a change of 37% (45% among films), against a bar of 15% and 90% for predicting no change", "least_change_taken_as_resolved": "45%"}, "Tauc gap": {"bar": "missed, with an error in a change of 23%, against a bar of 9% and 39% for predicting no change", "least_change_taken_as_resolved": "26%"}, "mean bond length": {"bar": "missed, with an error in a change of 2.7% among films, against a bar of 2% and 22% for predicting no change", "least_change_taken_as_resolved": "4%"}, "mean coordination number": {"bar": "missed, with an error in a change of 13% (15% among films), against a bar of 10% and 69% for predicting no change", "least_change_taken_as_resolved": "17%"}}}, "atoms_in_the_cell": {"Ca": 7, "N": 36, "O": 23, "Si": 35}, "density_g_per_cm3": 2.778, "youngs_modulus_gpa": 135.892, "mean_coordination": 4.381, "mean_bond_length_angstrom": 1.907, "formation_energy_ev_per_atom": -1.792, "static_dielectric_constant": 7.827, "refractive_index": 1.843, "tauc_gap_ev": 4.192, "bulk_modulus_gpa": 94.75, "shear_modulus_gpa": 53.884, "electronic_dielectric_constant": 3.308, "hse06_gap_between_levels_at_gamma_ev": 4.189, "failures": [], "structure_from_the_learned_potential": {"cubic_cell_side_angstrom": 10.861, "positions_angstrom": {"Ca": [[2.176, 2.637, 2.833], [6.883, 6.237, 5.164], [3.013, 1.496, 10.859], [10.043, 10.052, 8.987], [8.458, 4.947, 0.982], [2.917, 10.253, 3.943], [10.665, 10.481, 1.633]], "N": [[9.865, 9.623, 6.079], [6.597, 6.349, 7.987], [4.013, 0.527, 7.995], [3.277, 8.879, 6.497], [1.355, 6.508, 6.713], [5.822, 2.029, 3.91], [9.675, 8.799, 3.399], [1.27, 8.47, 4.762], [7.707, 0.16, 7.669], [7.705, 8.415, 6.545], [1.808, 10.836, 9.484], [0.019, 3.723, 2.385], [10.422, 4.479, 5.196], [3.723, 4.441, 2.977], [5.149, 10.1, 3.319], [7.679, 4.064, 4.806], [10.136, 1.576, 9.049], [2.213, 4.125, 5.415], [2.938, 8.191, 10.408], [1.39, 1.695, 7.147], [5.54, 3.501, 0.981], [9.175, 2.441, 6.765], [5.165, 0.112, 5.884], [0.551, 6.367, 3.348], [2.557, 8.302, 2.338], [9.437, 5.345, 9.697], [6.854, 5.059, 10.007], [3.569, 6.029, 0.619], [7.444, 2.383, 9.384], [1.247, 6.153, 9.443], [7.636, 10.539, 4.595], [5.583, 9.17, 8.097], [6.367, 2.429, 6.684], [3.124, 6.637, 4.649], [7.436, 9.617, 1.812], [0.378, 4.09, 7.773]], "O": [[6.773, 1.347, 1.528], [8.464, 4.914, 7.205], [4.02, 6.161, 8.833], [9.95, 7.405, 7.845], [7.732, 8.777, 9.153], [0.3, 9.191, 10.815], [5.044, 3.791, 9.046], [9.27, 2.786, 0.567], [8.739, 0.349, 0.042], [9.413, 6.959, 5.228], [0.575, 3.73, 10.473], [5.129, 8.063, 1.386], [0.459, 10.85, 3.775], [6.297, 10.711, 10.311], [6.944, 8.027, 3.543], [2.562, 1.474, 4.676], [5.11, 4.585, 5.206], [3.862, 2.681, 6.6], [0.845, 1.542, 1.093], [2.838, 3.49, 0.66], [1.152, 8.648, 8.443], [9.103, 5.837, 3.019], [4.04, 1.378, 1.936]], "Si": [[8.082, 5.385, 8.732], [8.925, 3.949, 5.906], [1.942, 7.348, 3.533], [1.66, 9.215, 9.946], [2.381, 7.653, 5.874], [2.428, 2.469, 5.887], [8.137, 10.112, 6.186], [6.219, 3.45, 10.195], [3.569, 4.954, 4.539], [5.445, 2.127, 2.156], [2.321, 0.639, 8.101], [0.062, 2.946, 0.937], [8.043, 9.315, 3.398], [10.57, 4.845, 3.486], [2.868, 6.495, 9.974], [4.434, 9.867, 7.043], [9.921, 7.124, 3.652], [5.933, 0.29, 4.359], [0.905, 4.866, 6.276], [6.767, 10.114, 8.889], [7.723, 1.937, 7.616], [6.807, 7.998, 7.941], [3.894, 4.473, 1.325], [4.914, 1.508, 6.847], [10.683, 2.416, 7.71], [9.364, 7.99, 6.455], [5.457, 5.428, 8.954], [10.852, 9.588, 4.598], [8.93, 1.862, 10.125], [6.242, 3.27, 5.088], [5.914, 8.93, 2.47], [0.152, 4.809, 9.368], [3.526, 7.711, 1.131], [0.715, 7.132, 8.146], [7.273, 0.051, 0.761]]}}, "structure_relaxed_by_dft": {"cubic_cell_side_angstrom": 10.848, "positions_angstrom": {"Ca": [[2.17, 2.621, 2.835], [6.887, 6.237, 5.186], [3.013, 1.495, 10.844], [10.013, 10.025, 8.992], [8.465, 4.954, 0.972], [2.937, 10.237, 3.958], [10.668, 10.466, 1.635]], "N": [[9.86, 9.625, 6.081], [6.586, 6.334, 7.966], [4.003, 0.535, 7.985], [3.255, 8.89, 6.498], [1.344, 6.502, 6.699], [5.806, 2.029, 3.915], [9.669, 8.8, 3.397], [1.276, 8.47, 4.743], [7.695, 0.162, 7.678], [7.697, 8.413, 6.54], [1.797, 10.82, 9.466], [0.027, 3.712, 2.382], [10.406, 4.478, 5.184], [3.719, 4.424, 2.975], [5.154, 10.085, 3.314], [7.663, 4.068, 4.802], [10.126, 1.56, 9.039], [2.206, 4.125, 5.396], [2.94, 8.176, 10.386], [1.377, 1.686, 7.122], [5.519, 3.485, 0.982], [9.156, 2.437, 6.757], [5.155, 0.115, 5.878], [0.551, 6.363, 3.323], [2.567, 8.301, 2.32], [9.431, 5.335, 9.682], [6.85, 5.047, 9.988], [3.58, 6.015, 0.603], [7.428, 2.373, 9.384], [1.253, 6.141, 9.423], [7.63, 10.537, 4.595], [5.571, 9.154, 8.091], [6.356, 2.43, 6.685], [3.115, 6.641, 4.64], [7.429, 9.589, 1.806], [0.381, 4.079, 7.759]], "O": [[6.767, 1.342, 1.539], [8.462, 4.928, 7.183], [4.019, 6.152, 8.803], [9.929, 7.393, 7.84], [7.718, 8.751, 9.159], [0.301, 9.164, 10.81], [5.025, 3.783, 9.046], [9.26, 2.779, 0.571], [8.729, 0.339, 0.045], [9.414, 6.962, 5.221], [0.573, 3.709, 10.448], [5.135, 8.041, 1.376], [0.457, 0.012, 3.777], [6.275, 10.695, 10.31], [6.936, 8.008, 3.547], [2.581, 1.47, 4.672], [5.103, 4.593, 5.206], [3.852, 2.689, 6.595], [0.856, 1.531, 1.09], [2.823, 3.483, 0.658], [1.143, 8.64, 8.428], [9.086, 5.836, 3.008], [4.024, 1.369, 1.943]], "Si": [[8.078, 5.38, 8.718], [8.916, 3.943, 5.892], [1.939, 7.345, 3.508], [1.659, 9.201, 9.929], [2.371, 7.651, 5.868], [2.42, 2.473, 5.878], [8.129, 10.113, 6.188], [6.211, 3.439, 10.192], [3.565, 4.958, 4.531], [5.434, 2.122, 2.165], [2.307, 0.621, 8.077], [0.068, 2.938, 0.933], [8.034, 9.312, 3.402], [10.557, 4.842, 3.477], [2.872, 6.483, 9.949], [4.427, 9.866, 7.045], [9.911, 7.126, 3.643], [5.929, 0.291, 4.357], [0.896, 4.862, 6.263], [6.751, 10.097, 8.888], [7.712, 1.937, 7.614], [6.792, 7.983, 7.932], [3.888, 4.463, 1.321], [4.903, 1.515, 6.84], [10.662, 2.404, 7.696], [9.354, 7.992, 6.451], [5.453, 5.413, 8.933], [10.843, 9.589, 4.598], [8.921, 1.852, 10.114], [6.228, 3.274, 5.087], [5.909, 8.908, 2.468], [0.159, 4.797, 9.351], [3.532, 7.698, 1.113], [0.708, 7.123, 8.135], [7.261, 0.045, 0.767]]}}, "run_times": ["melt and quench on the learned potential PET-MAD-S 1.6 (with VASP's single points, to correct its pressure), 6 runs (96 to 101 atoms): 5,778 to 6,545 s each on 4 vCPUs (AMD EPYC).", "r²SCAN+rVV10 relaxation in VASP, 6 runs (96 to 101 atoms): 216 to 523 s each on 16 vCPUs (AMD EPYC, Intel Xeon).", "r²SCAN response to a field in VASP, 4 runs (101 atoms): 844 to 1,541 s each on 16 vCPUs (AMD EPYC, Intel Xeon).", "r²SCAN+rVV10 force constants in VASP, 4 runs (101 atoms): 485 to 523 s each on 16 vCPUs (AMD EPYC).", "r²SCAN+rVV10 elastic constants in VASP, 6 runs (96 to 101 atoms): 694 to 1,055 s each on 16 vCPUs (AMD EPYC, Intel Xeon).", "HSE06 levels in VASP, 4 runs (101 atoms): 98 to 147 s each on 16 vCPUs (AMD EPYC, Intel Xeon).", "r²SCAN optical spectrum in VASP, 4 runs (101 atoms): 496 to 603 s each on 16 vCPUs (AMD EPYC)."]}